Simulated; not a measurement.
{"formula": "CsNO3", "space_group": "P3_1", "property": "spontaneous polarisation and its reversal", "method": {"name": "r²SCAN, by the Berry phase along a path from a relaxed non-polar structure, at 0 K", "program": "The DFT code, with our own scripts for that structure, the path, the branch and the barrier", "known_error": "No measurement tests this route's polarisation, but those of 22 ferroelectric phases were typically 28% from the measured ones in our tests."}, "notes": ["The polarisation by this route is the change from the reference, a non-polar structure halfway to the reversed crystal, on the one branch that the Berry phase follows over 7 points of a path from there to the crystal, which are interpolated and not relaxed. It is the charge that this route carries, and one that moves other atoms, or turns whole molecules, can give another size or the opposite sign.", "The reference was relaxed with its symmetry held, and is given with its own axes, origin and order of sites.", "The reference is the top of the path. Another route could be easier.", "Of three far references that were found, DFT was given only the one that a learned potential, PET-OMat, chose after relaxing each itself. No value here is the potential's.", "References were sought only in the crystal's primitive cell. An antipolar order that needs a larger cell wasn't tried, and could lie far lower, even below the crystal.", "The remaining notes are on the crystal's structure and ground state.", "The gap in r²SCAN is typically 20 to 30% too narrow, by our tests."], "caution": "Some of these results are doubtful; see the notes after them.", "structure": {"cell": {"a": 10.881, "c": 7.709}, "sites": [["Cs", "3a", 0.0988, 0.2208, 0], ["Cs", "3a", 0.1099, 0.5548, 0.3496], ["Cs", "3a", 0.4455, 0.2296, 0.3709], ["N", "3a", 0.0963, 0.8981, 0.1346], ["N", "3a", 0.1358, 0.5978, 0.8249], ["N", "3a", 0.4673, 0.2269, 0.9029], ["O", "3a", 0.0132, 0.2347, 0.4285], ["O", "3a", 0.0687, 0.8173, 0.2617], ["O", "3a", 0.0761, 0.4678, 0.7979], ["O", "3a", 0.1018, 0.6475, 0.9511], ["O", "3a", 0.1099, 0.1059, 0.3773], ["O", "3a", 0.2326, 0.6825, 0.7237], ["O", "3a", 0.4221, 0.3088, 0.9417], ["O", "3a", 0.4228, 0.1488, 0.7724], ["O", "3a", 0.5601, 0.2232, -0.0025]], "relaxed_in": "r²SCAN", "starting_structure": "a calculated one from the Materials Project"}, "values": {"spontaneous_polarisation_μC_per_cm2": null, "switching_barrier_upper_bound_meV_per_atom": 534, "polar_well_depth_upper_bound_meV_per_atom": 154, "ideal_switching_field_upper_bound_MV_per_cm": 1107, "polarisation_by_this_route_μC_per_cm2": 14.3, "its_components_along_the_axes_μC_per_cm2": {"c": -14.3}, "quanta_between_branches_μC_per_cm2": {"c": 15.6}, "shifts_along_the_polarisation_Å": {"Cs1": 0.22, "Cs2": 0.09, "Cs3": -0.07, "N1": 0.46, "N2": 0.28, "N3": -0.32, "O1": 0.15, "O2": 0.1, "O3": -0.13, "O4": -0.07, "O5": -0.12, "O6": -0.22, "O7": 0.0, "O8": 0.07, "O9": 0.23}, "reference_band_gap_eV": 1.67, "reference_energy_above_the_crystal_meV_per_atom": 534, "reference_structure": {"space_group": "P3_121", "cell": {"a": 6.402, "c": 7.052}, "sites": [["Cs", "3a", 0.3438, 0, "1/3"], ["N", "3b", 0.2324, 0, "5/6"], ["O", "3a", 0.8345, 0, "1/3"], ["O", "6c", 0.1689, 0.4038, 0.2468]]}}, "ground_state": {"method": "r²SCAN", "program": "dft", "energy_above_hull_meV_per_atom": 0, "magnetic_order": "none"}, "notes_on_the_results": {"notes": ["Those differ slightly, which adds to the error of any difference between the runs, and can by itself fail a check.", "The polarisation is given as this route's and not as the crystal's, since the route breaks covalent bonds of N and O, and so doesn't show that a field could reverse the crystal.", "The shifts of the crystal's sites run from the reference to the crystal, and are measured from the mean of the O atoms. The largest shift in any direction is 0.62 Å, of N.", "The ideal field comes from the path's steepest slope of the energy against the polarisation, with the whole crystal turning over at once. That is 3.3 times the path's mean slope, against 1.5 in a simple double well. Much of it may therefore arise because the points between the ends aren't relaxed. Real crystals switch at far lower fields, by moving the walls between domains, if they don't break down first.", "The path has a gap at every point that was calculated.", "Another reference, in space group P-1, lies 154 meV per atom above the crystal, so the polar well is at most that deep. It gives no polarisation, since it has no gap, or one under 0.15 eV, in r²SCAN (whose gaps are usually too narrow).", "Another reference, in space group P-1, lies 154 meV per atom above the crystal. It gives no polarisation, since it has no gap, or one under 0.15 eV, in r²SCAN (whose gaps are usually too narrow).", "The search went on to far references, which take a large shear, or a shift of over 1.2 Å for some atom or 0.56 Å as a root mean square, but any that DFT was given couldn't be relaxed, or changed too far as it relaxed."]}, "run_times": {"this_property": ["r²SCAN relaxation, 14 runs (45 atoms): from 12 s (16 k-points, 2 steps) to 2.6 min (112 k-points, 13 steps) on 16 vCPUs (AMD EPYC), summing to 16 min.", "r²SCAN single point, 6 runs (45 atoms): from 15 s (81 k-points) to 1.9 min (140 k-points) on 16 vCPUs (AMD EPYC), summing to 7.2 min.", "r²SCAN single point (15 atoms, 180 k-points): 14 s on 4 vCPUs (AMD EPYC).", "r²SCAN single point with band energies, 6 runs (45 atoms, 72 k-points): from 44 s (bands at 30 k-points) to 1.9 min (bands at 186 k-points) on 16 vCPUs (AMD EPYC), summing to 7.5 min.", "r²SCAN single point with band energies, 2 runs (15 atoms, 48 k-points): 9 s (bands at 4 k-points) and 19 s (bands at 39 k-points) on 4 vCPUs (AMD EPYC).", "r²SCAN single point with Berry-phase polarisation, 9 runs (45 atoms, 36 k-points): 4.6 to 7.5 min each on 16 vCPUs (AMD EPYC), summing to 58 min.", "r²SCAN single point with Berry-phase polarisation, stopped by an error, 2 runs (45 atoms, 36 k-points): 85 s to 1.9 min each on 16 vCPUs (AMD EPYC).", "r²SCAN single point with Berry-phase polarisation, 8 runs (45 atoms, 36 k-points): 14 to 36 s each on 16 vCPUs (AMD EPYC), summing to 2.7 min.", "The learned potential PET-OMat, screening of polarisation-switching paths (45 atoms, 3 paths): 82 s on 4 vCPUs (AMD EPYC).", "r²SCAN relaxation, unconverged (45 atoms, 18 k-points, 40 steps): 2.9 min on 16 vCPUs (AMD EPYC).", "Together these used 26 vCPU-hours."]}}